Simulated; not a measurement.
{"formula": "MgMn6Si6", "space_group": "P6/mmm", "property": "electric field gradients and quadrupole couplings", "method": {"name": "r²SCAN", "program": "dft", "known_error": "In our tests on 74 crystals, none a known magnet or with a U, 83 quadrupole couplings lay typically 10% from the measured ones, but small ones can be far off, and in four salts with nearly degenerate d orbitals Fe's Mössbauer splittings were mostly 1.6 to 3 times too large."}, "notes": ["The gradients are for atoms at rest. Vzz is the tensor's principal value of largest size. A coupling is the size of eQVzz/h, for the isotope's tabulated quadrupole moment Q (Stone, IAEA, INDC(NDS)-0833, 2021). A site's number counts its element's sites in the structure's order.", "The gradients are those of the magnetic state, whose order, uneven filling of the orbitals or slight distortion can give a site a gradient or an asymmetry that the structure's symmetry forbids. Where it makes a site's atoms differ, the largest is given. An NQR line leaves out the hyperfine field of that order, which would split it.", "The remaining notes are on the crystal's structure and ground state.", "r²SCAN can give a metal moments that are too large, or that the real one lacks, and can choose the wrong order."], "caution": "Some of these results are doubtful; see the notes after them.", "structure": {"cell": {"a": 5.014, "c": 7.799}, "sites": [["Mg", "1a", 0, 0, 0], ["Mn", "6i", 0.5, 0, 0.2515], ["Si", "2c", "1/3", "2/3", 0], ["Si", "2d", "1/3", "2/3", 0.5], ["Si", "2e", 0, 0, 0.3427]], "relaxed_in": "r²SCAN", "starting_structure": "a guess, made by putting other elements into another crystal's structure, and relaxing or resizing it with learned potentials"}, "values": {"sites": {"Mg": {"Vzz_1e21_V_per_m2": -0.6, "asymmetry": 0.0, "isotope": "25Mg", "quadrupole_coupling_size_MHz": 2.89, "highest_NQR_line_MHz": 0.867}, "Mn": {"Vzz_1e21_V_per_m2": -6.68, "asymmetry": 0.64, "Vzz_axis": "at right angles to c", "isotope": "55Mn", "quadrupole_coupling_size_MHz": 53.3, "highest_NQR_line_MHz": 15.0}, "Si1": {"Vzz_1e21_V_per_m2": -6.03, "asymmetry": 0.0}, "Si2": {"Vzz_1e21_V_per_m2": -7.11, "asymmetry": 0.0}, "Si3": {"Vzz_1e21_V_per_m2": -1.44, "asymmetry": 0.0}}}, "ground_state": {"method": "r²SCAN", "program": "dft", "energy_above_hull_meV_per_atom": 75, "magnetic_order": "antiferromagnetic"}, "notes_on_the_results": {"notes": ["By Löwdin's projections, Mn's d orbitals hold 5.96 electrons, and dxy + dx²−y² − (dxz + dyz)/2 − dz² is −0.09, with z along the axis of Vzz. These counts move charge from anions to cations, so they compare only between sites with like neighbours, and to about 0.03 electron. A positive imbalance makes Vzz more positive, but uneven p orbitals, which aren't counted, often outweigh it.", "At Mg, Si1, Si2 and Si3, a coarser mesh of k-points may change the gradient by up to a quarter, or by 0.04 × 10²¹ V/m² where it is small."]}, "run_times": {"this_property": ["r²SCAN single point with electric field gradients, 2 runs (26 atoms, spin-polarised): 18 s (400 k-points) and 18 s (192 k-points) on 16 vCPUs.", "r²SCAN single point (26 atoms, 400 k-points, spin-polarised): 56 s on 16 vCPUs (Intel Xeon).", "Together these used 25 vCPU-minutes."]}}